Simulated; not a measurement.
{"series": "A molecule parts over two of the surface's atoms (the proton's relay: none; the surface: bare monoclinic ZrO₂(001); the atoms to which its halves are drawn: Zr and O)", "what_changes": "the etchant", "about": "These values are gathered from the members' own records, and the series may have further members that aren't given here. A pair of members is compared in the methods that have both. The methods disagree on it if two put it in opposite orders, each by more than any stated margin, and it's otherwise too close to tell if one is within that margin. Signs are counted likewise. A percentage is null where the mean size is within the margin. Agreement between methods doesn't show that they're right.", "quantities": [{"quantity": "the largest rise on the whole way from the reactants to the products, any desorption included, in eV", "methods_and_checks": ["Plane-wave PAW DFT on slabs in VASP 6.6.1, with no zero-point terms. A learned potential proposed the structures, r²SCAN+rVV10 converged them, and any other method is a single point on those. This sort of step hasn't been checked against measurements. Where 17 saddles from the same search were set against experiments, mostly for small molecules on silicon and metals, r²SCAN+rVV10's energy from the gas was off by 0.38 eV on average (70% of their mean size), and too low in 16. These checks, and any counts of repeated searches, are from calculations in our DFT code, another code. The quickest 26 of 28 steps that were searched afresh in both codes had the same sort of outcome, though in one a search found only a part of the path. Their r²SCAN+rVV10 barriers and other energies differed by a mean 0.018 eV (under 2%), and by at most 0.05 eV but for two reaction energies (0.13 and 0.28 eV), whose searches probably found different products. The other 2 weren't compared. RPBE has no dispersion term, so can put a state that dispersion binds, as it does a large adsorbed molecule, far too high. The methods' agreement is therefore also counted without it."], "members": [{"member": "HBr", "note": "No saddle was found.", "r²SCAN+rVV10": 0.0}, {"member": "HCl", "note": "No saddle was found.", "r²SCAN+rVV10": 0.0}, {"member": "HF", "note": "No saddle was found.", "r²SCAN+rVV10": 0.0}]}, {"quantity": "the reaction energy, in eV", "methods_and_checks": ["Plane-wave PAW DFT on slabs in VASP 6.6.1, with no zero-point terms. A learned potential proposed the structures, r²SCAN+rVV10 converged them, and any other method is a single point on those. This sort of step hasn't been checked against measurements. Where 17 saddles from the same search were set against experiments, mostly for small molecules on silicon and metals, r²SCAN+rVV10's energy from the gas was off by 0.38 eV on average (70% of their mean size), and too low in 16. These checks, and any counts of repeated searches, are from calculations in our DFT code, another code. The quickest 26 of 28 steps that were searched afresh in both codes had the same sort of outcome, though in one a search found only a part of the path. Their r²SCAN+rVV10 barriers and other energies differed by a mean 0.018 eV (under 2%), and by at most 0.05 eV but for two reaction energies (0.13 and 0.28 eV), whose searches probably found different products. The other 2 weren't compared. RPBE has no dispersion term, so can put a state that dispersion binds, as it does a large adsorbed molecule, far too high. The methods' agreement is therefore also counted without it."], "members": [{"member": "HBr", "note": "Its path ends as Br (on 2 Zr) + H (on 1 O). It's to the lowest product found, which is at another bond or site than the path. The path's own is -2.32 eV in r²SCAN+rVV10. The lowest product also has O68–Zr85 and Zr82–O93 formed, and Zr81–O93 parted, which its energy includes.", "r²SCAN+rVV10": -2.8, "HSE06-D3(BJ)": -2.99, "rev-vdW-DF2": -2.47, "RPBE": -1.66}, {"member": "HCl", "note": "Its path ends as Cl (on 2 Zr) + H (on 1 O), with the surface's O66–Zr87 formed. It's to the lowest product found, which is at another bond or site than the path. The path's own is -1.69 eV in r²SCAN+rVV10. The lowest product also has Zr83–O89 formed, and Zr81–O89 parted, which its energy includes.", "r²SCAN+rVV10": -2.74, "HSE06-D3(BJ)": -2.87, "rev-vdW-DF2": -2.41, "RPBE": -1.62}, {"member": "HF", "note": "Its path ends as F (on 1 Zr) + H (on 1 O), with the surface's Zr87–O92 formed, and Zr85–O92 parted.", "r²SCAN+rVV10": -2.99, "HSE06-D3(BJ)": -3.05, "rev-vdW-DF2": -2.73, "RPBE": -2.25}], "agreement": {"margin": 0.03, "all methods but RPBE": {"on_each_member's_sign": {"agree": 3, "disagree": 0}, "on_each_pair's_order": {"agree": 3, "disagree": 0}}, "all methods": {"on_each_member's_sign": {"agree": 3, "disagree": 0}, "on_each_pair's_order": {"agree": 3, "disagree": 0}}, "HSE06-D3(BJ) against r²SCAN+rVV10": {"on_each_member's_sign": {"agree": 3, "disagree": 0}, "on_each_pair's_order": {"agree": 3, "disagree": 0}, "mean_difference": -0.127, "mean_absolute_difference_as_percent_of_the_mean_size": 4.5, "mean_absolute_difference_in_changes_between_members_as_percent_of_their_mean_size": 52.0}, "rev-vdW-DF2 against r²SCAN+rVV10": {"on_each_member's_sign": {"agree": 3, "disagree": 0}, "on_each_pair's_order": {"agree": 3, "disagree": 0}, "mean_difference": 0.307, "mean_absolute_difference_as_percent_of_the_mean_size": 10.8, "mean_absolute_difference_in_changes_between_members_as_percent_of_their_mean_size": 28.0}, "RPBE against r²SCAN+rVV10": {"on_each_member's_sign": {"agree": 3, "disagree": 0}, "on_each_pair's_order": {"agree": 3, "disagree": 0}, "mean_difference": 1.0, "mean_absolute_difference_as_percent_of_the_mean_size": 35.2, "mean_absolute_difference_in_changes_between_members_as_percent_of_their_mean_size": 160.0}}}]}